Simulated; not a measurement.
{"material": "amorphous Si₄₇Y₂₁Al₂₀Ge₁₂ oxide", "family": "silicate glasses and oxynitrides", "design": {"base": "Si", "second": "Al", "second_percent": 20, "third": "Ge", "third_percent": 12, "fourth": "Y", "fourth_percent": 21, "nitrogen": 0}, "nominal_atomic_percent": {"Al": 7.16, "Ge": 4.29, "O": 64.22, "Si": 16.82, "Y": 7.51}, "method": "One cell of this glass, which learned potentials quenched from the melt and DFT then relaxed. One cell's values scatter about the glass's. Springs kept the hot anions from pairing. So fast a quench leaves more disorder than a real glass has, and the composition may really crystallise or unmix. VASP then calculated the cells in r²SCAN+rVV10 at one k-point, without spin. A cell counts as relaxed if no force is over 0.15 eV/Å. A learned potential proposes how the ions follow a strain or a field, and directions in which it slides are pinned. That can leave one cell's modulus a fifth too high. The moduli are Voigt's averages, an upper bound. Neighbours are counted within 1.32 times the cation's usual distance to its three nearest anions, and their means are over the cations. The mean bond length averages each kind of bond's median. The formation energy is from the elements' crystals and molecules, whose runs had their own cutoff and k-meshes, with no correction. The electrons' responses are plain r²SCAN's. The spectrum is of independent electrons on a finer mesh, with the empty bands raised by HSE06's shift. Tauc's line is fitted where α is 30,000 to 200,000 per cm, and no gap is given where it ends well below the cells' lowest transitions. The index is at 633 nm, from ε∞ in a finite field, with that spectrum's dispersion.", "check_against_measurements": {"summary": "Against measurements on dense films and bulk glasses of oxides and oxynitrides, this method's mean error, and its root-mean-square error in a change, were: density 1% low and 5% (45 cases); Young's modulus 18% low and 21% (29 cases); index 1% high and 3% (34 cases); dielectric constant κ 3% low and 37% (76 cases); Tauc gap 13% low and 23% (31 cases, and 1 with no value). Over amorphous materials of all sorts, they were 1% high and 2% for 50 bond lengths, and 1% high and 13% for 53 coordination numbers. No formation energy or thermal conductivity was compared.", "properties": {"density": {"bar": "met", "least_change_taken_as_resolved": "12%"}, "Young's modulus": {"bar": "missed, with an error in a change of 21% (23% among films), against a bar of 11% and 64% for predicting no change", "least_change_taken_as_resolved": "26%"}, "refractive index": {"bar": "missed, with an error in a change of 4.1% among films, against a bar of 3.5% and 19% for predicting no change", "least_change_taken_as_resolved": "7%"}, "dielectric constant κ": {"bar": "missed, with an error in a change of 37% (45% among films), against a bar of 15% and 90% for predicting no change", "least_change_taken_as_resolved": "45%"}, "Tauc gap": {"bar": "missed, with an error in a change of 23%, against a bar of 9% and 39% for predicting no change", "least_change_taken_as_resolved": "26%"}, "mean bond length": {"bar": "missed, with an error in a change of 2.7% among films, against a bar of 2% and 22% for predicting no change", "least_change_taken_as_resolved": "4%"}, "mean coordination number": {"bar": "missed, with an error in a change of 13% (15% among films), against a bar of 10% and 69% for predicting no change", "least_change_taken_as_resolved": "17%"}}}, "atoms_in_the_cell": {"Al": 7, "Ge": 4, "O": 63, "Si": 17, "Y": 7}, "density_g_per_cm3": 3.2, "youngs_modulus_gpa": 65.125, "mean_coordination": 4.457, "mean_bond_length_angstrom": 1.847, "formation_energy_ev_per_atom": -3.026, "static_dielectric_constant": 7.434, "refractive_index": 1.631, "tauc_gap_ev": 5.914, "bulk_modulus_gpa": 49.488, "shear_modulus_gpa": 25.426, "electronic_dielectric_constant": 2.618, "hse06_gap_between_levels_at_gamma_ev": 5.123, "failures": [], "structure_from_the_learned_potential": {"cubic_cell_side_angstrom": 11.108, "positions_angstrom": {"Al": [[4.978, 2.706, 7.311], [9.505, 1.7, 3.442], [10.076, 3.044, 6.083], [8.709, 7.965, 8.722], [8.06, 2.652, 0.612], [3.595, 0.398, 6.022], [2.0, 5.82, 8.382]], "Ge": [[6.029, 5.038, 5.887], [9.206, 8.178, 3.959], [4.145, 10.478, 9.135], [0.24, 7.236, 2.114]], "O": [[5.515, 0.461, 9.25], [6.442, 9.634, 3.307], [5.358, 6.761, 10.869], [1.4, 6.331, 4.688], [8.092, 7.753, 2.661], [8.883, 2.046, 5.18], [7.098, 8.079, 9.358], [2.74, 0.005, 9.964], [10.396, 4.297, 4.947], [1.359, 4.643, 7.225], [4.245, 4.451, 0.488], [7.931, 0.133, 6.638], [5.525, 7.267, 2.758], [0.724, 1.714, 10.037], [9.219, 0.046, 2.97], [4.871, 10.586, 5.281], [10.611, 0.918, 0.996], [5.063, 1.964, 0.336], [9.237, 9.259, 7.737], [1.816, 6.341, 2.111], [1.924, 10.842, 5.695], [10.844, 8.432, 3.288], [1.51, 7.268, 7.419], [7.209, 2.569, 10.061], [3.442, 1.72, 4.656], [2.446, 1.706, 2.26], [6.716, 3.911, 1.037], [3.704, 10.129, 7.489], [9.405, 6.66, 4.744], [6.516, 8.819, 0.784], [5.516, 6.654, 5.44], [8.251, 5.193, 9.633], [0.631, 8.146, 0.671], [9.377, 3.958, 7.423], [9.865, 7.789, 10.073], [4.56, 4.148, 6.334], [1.863, 3.977, 3.517], [8.818, 2.934, 2.381], [0.928, 0.097, 8.003], [6.492, 2.261, 6.614], [9.706, 3.205, 10.926], [8.546, 9.248, 5.121], [3.635, 5.781, 9.029], [3.802, 5.63, 3.712], [4.678, 0.332, 2.787], [1.145, 5.72, 9.974], [3.509, 1.788, 7.113], [6.78, 0.93, 4.304], [10.452, 10.757, 5.942], [8.034, 0.872, 0.726], [9.481, 9.664, 0.76], [5.018, 3.034, 9.015], [0.443, 2.031, 6.32], [6.826, 5.095, 7.531], [0.733, 3.266, 1.173], [4.722, 2.98, 2.715], [0.29, 10.112, 10.147], [7.126, 4.498, 4.713], [10.189, 5.967, 1.757], [3.624, 8.154, 4.46], [0.119, 2.032, 3.541], [4.621, 9.026, 9.982], [9.134, 6.539, 7.685]], "Si": [[7.436, 1.361, 5.712], [9.243, 0.056, 1.36], [10.977, 2.258, 0.193], [5.184, 3.353, 1.217], [1.227, 2.703, 2.627], [5.957, 8.212, 10.48], [4.64, 6.996, 4.099], [1.187, 0.22, 9.574], [9.04, 10.095, 6.41], [2.2, 5.597, 3.538], [0.65, 0.409, 6.464], [6.621, 8.39, 2.329], [5.683, 10.887, 3.938], [10.6, 8.973, 10.93], [5.761, 1.891, 9.974], [3.832, 1.666, 3.09], [8.413, 5.103, 8.017]], "Y": [[5.939, 4.917, 9.845], [10.968, 6.052, 6.22], [10.261, 5.442, 10.696], [2.6, 8.659, 6.215], [8.817, 4.882, 3.48], [2.388, 3.338, 5.889], [3.146, 6.185, 11.067]]}}, "structure_relaxed_by_dft": {"cubic_cell_side_angstrom": 11.032, "positions_angstrom": {"Al": [[4.853, 2.744, 7.247], [9.419, 1.681, 3.438], [9.982, 2.991, 6.121], [8.632, 7.852, 8.667], [7.965, 2.678, 0.623], [3.522, 0.403, 5.979], [2.064, 5.812, 8.346]], "Ge": [[5.876, 5.133, 5.873], [9.236, 8.202, 3.965], [4.12, 10.458, 9.098], [0.247, 7.192, 2.135]], "O": [[5.501, 0.497, 9.173], [6.431, 9.537, 3.316], [5.3, 6.771, 10.911], [1.724, 5.887, 4.848], [8.213, 7.806, 2.595], [8.769, 2.06, 5.149], [7.004, 7.966, 9.269], [2.712, 0.068, 9.912], [10.38, 4.261, 5.026], [1.304, 4.589, 7.317], [4.161, 4.458, 0.525], [7.841, 0.158, 6.646], [5.726, 7.141, 2.732], [0.635, 1.701, 9.875], [9.118, 0.028, 2.954], [4.717, 10.368, 5.224], [10.507, 0.913, 0.969], [5.004, 1.982, 0.327], [9.144, 9.194, 7.74], [1.796, 6.284, 2.161], [1.915, 10.669, 5.624], [10.903, 8.426, 3.33], [1.7, 7.24, 7.29], [7.144, 2.625, 9.986], [3.378, 1.675, 4.616], [2.407, 1.558, 2.18], [6.644, 3.915, 1.079], [3.721, 10.093, 7.455], [9.512, 6.652, 4.683], [6.555, 8.823, 0.765], [5.198, 6.734, 5.444], [8.165, 5.222, 9.592], [0.635, 8.083, 0.682], [9.169, 3.803, 7.444], [9.788, 7.706, 10.013], [4.434, 4.183, 6.271], [1.937, 3.84, 3.367], [8.74, 2.93, 2.394], [0.92, 0.021, 7.914], [6.383, 2.304, 6.573], [9.597, 3.209, 10.849], [8.415, 9.134, 5.154], [3.691, 5.782, 9.008], [3.937, 5.519, 3.436], [4.627, 0.258, 2.748], [1.174, 5.78, 9.924], [3.408, 1.801, 7.057], [6.638, 0.89, 4.342], [10.333, 10.641, 5.871], [7.925, 0.891, 0.73], [9.395, 9.597, 0.735], [4.93, 3.064, 8.948], [0.414, 1.954, 6.262], [6.715, 5.156, 7.495], [0.743, 3.21, 1.095], [4.657, 2.912, 2.712], [0.3, 10.019, 10.068], [7.026, 4.709, 4.695], [10.128, 5.911, 1.775], [3.51, 8.071, 4.036], [0.107, 2.002, 3.495], [4.583, 9.01, 9.961], [9.112, 6.445, 7.612]], "Si": [[7.334, 1.376, 5.71], [9.137, 0.056, 1.337], [10.859, 2.238, 0.134], [5.113, 3.358, 1.234], [1.221, 2.596, 2.532], [5.916, 8.186, 10.435], [4.618, 6.944, 3.892], [1.163, 0.212, 9.472], [8.932, 10.023, 6.413], [2.329, 5.426, 3.461], [0.645, 0.323, 6.377], [6.708, 8.353, 2.294], [5.595, 10.742, 3.924], [10.526, 8.899, 10.854], [5.705, 1.936, 9.891], [3.773, 1.589, 3.048], [8.313, 5.048, 7.977]], "Y": [[5.83, 4.969, 9.786], [11.019, 6.072, 6.204], [10.202, 5.423, 10.62], [2.981, 8.514, 6.074], [8.795, 4.856, 3.518], [2.224, 3.384, 5.801], [3.105, 6.226, 0.023]]}}, "run_times": ["melt and quench on the learned potential PET-MAD-S 1.6 (with VASP's single points, to correct its pressure), 6 runs (98 to 103 atoms): 3,943 to 10,395 s each on 4 vCPUs (AMD EPYC, Intel Xeon).", "r²SCAN+rVV10 relaxation in VASP, 6 runs (98 to 103 atoms): 509 to 1,114 s each on 16 vCPUs (AMD EPYC, Intel Xeon).", "r²SCAN response to a field in VASP, 4 runs (98 to 103 atoms): 2,013 to 3,446 s each on 16 vCPUs (AMD EPYC).", "r²SCAN+rVV10 force constants in VASP, 4 runs (98 to 103 atoms): 958 to 1,569 s each on 16 vCPUs (AMD EPYC, Intel Xeon).", "r²SCAN+rVV10 elastic constants in VASP, 6 runs (98 to 103 atoms): 1,309 to 3,438 s each on 16 vCPUs (AMD EPYC, Intel Xeon).", "HSE06 levels in VASP, 4 runs (98 to 103 atoms): 215 to 365 s each on 16 vCPUs (AMD EPYC).", "r²SCAN optical spectrum in VASP, 4 runs (98 to 103 atoms): 585 to 1,082 s each on 16 vCPUs (AMD EPYC, Intel Xeon)."]}